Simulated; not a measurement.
{"title": "The residual resistivity of Ta (bcc) with Ar on sites of Ta, 3.0 for each 100 of all its sites", "composition, at.%": {"Ta": 97.0, "Ar": 3.0}, "the perfect crystal": "Ta (bcc), Im-3m (229)", "series": ["The residual resistivity of Ta (bcc) with Ar on sites of Ta", "The residual resistivity of Ta (bcc) with defects, about 3 for each 100 of all the crystal's sites", "The residual resistivity of metals with Ar on sites of the host, about 3 for each 100 of all the crystal's sites"], "method": "The Kubo–Greenwood formula, summed by our own script on the levels and velocities of plane-wave PAW DFT in VASP 6.6.1, in r²SCAN, PBEsol and LDA, all on structures that PBEsol relaxed at 400 eV on 2×2×2 k-points. Each method has one self-consistent run on each cell, on 8 other inequivalent k-points, at 400 eV, with a Gaussian smearing of 0.1 eV and the PBE PAW datasets Ar and Ta. The runs have no spin, and no moments were tried. A periodic cell conducts perfectly by itself, so each one's conductivity, as a mean over directions, was summed with an added scattering rate η of 0.1 to 0.5 eV (a Lorentzian's half width), and fitted to 1/(ρ + aη) + cη. The result is the cells' mean ρ, and the extrapolation is our own. The atoms are at rest, so it leaves out phonons, as well as grain boundaries, surfaces, spin–orbit coupling and localisation beyond the cell.", "structures found by": "Three supercells of different shapes each had 200 Ta sites. In each, 6 random Ta atoms were replaced by Ar. Each cell was shaken and relaxed on the learned potential PET-MAD, and PBEsol then relaxed its atoms and its cell. The disorder is frozen in, and wasn't annealed. We didn't calculate whether the crystal would hold so much, or would hold it in this form, so a real film may instead have other defects, clusters or a second phase.", "our tests": "We compared about 680 of our results with about 3 defects for each 100 sites, in PBEsol, with the dilute limit by another method and program, which they needn't match exactly. In hosts with ample carriers, about 530 defects with no spin gave a median of 0.99 times that limit, with four fifths between 0.78 and 1.22 times, and all between 0.3 and 2.5. Another 70 weak scatterers, whose limit is under 5 µΩ·cm, gave 0.8 to 2.3 times, and 34 that were run with spin 0.2 to 1.9. In semimetals and other hosts with few carriers, 46 gave 0.1 to 3.3 times. That leaves out the cases that we call unresolved and ten whose guests lay in another place, and no larger amount was compared. The functionals share these errors, so their spread is no bound on them.", "lab check": "This method narrowly passed its lab check on crystals. r²SCAN (or PBEsol, for three with moments) was off by a factor of 1.32 on average, where our limit for passing is 1.35, against the measured residual resistivities of 21 crystals with 2 to 26% of vacancies or solutes. It gave 0.6 to 1.3 times the measured value, but 3.5 times for one nitride whose perfect crystal is unstable. It put in the right order all ten pairs that differ only in amount, and whose measured values differ by over 20%. None had interstitials or exchanged atoms, and none was of NiAl, TiN, Ru, Mo, Rh or Ir.", "doubts": ["Some of these results are doubtful; see the notes after them."], "results": {"r²SCAN": {"the residual resistivity, in µΩ·cm": 23.6, "the same from each cell alone, µΩ·cm": [24.8, 24.8, 21.3], "the same from η of 0.2 to 0.6 eV, µΩ·cm": 24.3, "the same for the perfect crystal, which should give zero, µΩ·cm": 0.0, "states at the Fermi level, per eV and atom": 1.1, "the perfect crystal's states there": 1.2}, "PBEsol": {"the residual resistivity, in µΩ·cm": 22.5, "the same from each cell alone, µΩ·cm": [24.1, 23.5, 19.9], "the same from η of 0.2 to 0.6 eV, µΩ·cm": 23.2, "the same for the perfect crystal, which should give zero, µΩ·cm": 0.0, "states at the Fermi level, per eV and atom": 1.2, "the perfect crystal's states there": 1.3}, "LDA": {"the residual resistivity, in µΩ·cm": 22.0, "the same from each cell alone, µΩ·cm": [23.7, 22.8, 19.5], "the same from η of 0.2 to 0.6 eV, µΩ·cm": 22.7, "the same for the perfect crystal, which should give zero, µΩ·cm": 0.0, "states at the Fermi level, per eV and atom": 1.2, "the perfect crystal's states there": 1.3}}, "the methods' range, as % of their mean": 7, "the resistivity over the number of defects for each 100 of all the sites, µΩ·cm": {"r²SCAN": 7.9, "PBEsol": 7.5, "LDA": 7.3}, "each element's rough share of the states at the Fermi level within the atoms' spheres, in r²SCAN, %": {"Ta": 100, "Ar": 0}, "the relaxed cells, in PBEsol": {"density, g/cm³": 16.6, "the perfect crystal's density, g/cm³": 17.1, "swelling over the perfect crystal with as many sites, % by volume (unsure by 0.5 points or more)": 0.7, "the largest principal strain of any cell against the perfect crystal, at equal volumes, % (unsure by up to 2 points)": 0.4, "rms move of the atoms from their sites, Å": 0.13, "shortest and typical distance from an atom of the first element to the nearest of the second, Å": {"Ar–Ar": [2.58, 4.82], "Ar–Ta": [2.51, 2.59], "Ta–Ta": [2.68, 2.79]}}, "the first cell": {"vectors, Å": [[-3.284, -6.561, -13.121], [3.274, -13.123, 6.563], [-14.77, -1.65, 4.923]], "atoms, Å": [["Ar", -8.18, -10.88, -4.87], ["Ar", -9.86, -16.41, 0.62], ["Ar", -4.31, -11.48, 1.63], ["Ar", -13.75, -6.55, 3.26], ["Ar", -9.63, -2.57, 3.05], ["Ar", -7.58, -1.63, 1.5], ["Ta", -9.89, -19.52, -3.23], ["Ta", -8.25, -18.0, -4.89], ["Ta", -6.57, -16.4, -6.55], ["Ta", -6.56, -19.63, -3.21], ["Ta", -4.95, -18.05, -4.91], ["Ta", -3.3, -16.41, -6.55], ["Ta", -1.67, -14.77, -8.2], ["Ta", -1.65, -18.06, -4.93], ["Ta", -14.79, -14.78, -4.92], ["Ta", -13.15, -13.14, -6.58], ["Ta", -14.79, -18.07, -1.65], ["Ta", -13.15, -16.41, -3.28], ["Ta", -11.49, -14.75, -4.92], ["Ta", -9.85, -13.14, -6.54], ["Ta", -8.2, -11.52, -8.24], ["Ta", -6.55, -9.86, -9.84], ["Ta", -4.93, -8.21, -11.46], ["Ta", -13.15, -19.7, 0.01], ["Ta", -11.52, -18.05, -1.65], ["Ta", -9.87, -16.4, -3.31], ["Ta", -8.22, -14.81, -4.91], ["Ta", -6.59, -13.15, -6.57], ["Ta", -4.93, -11.49, -8.2], ["Ta", -3.28, -9.85, -9.84], ["Ta", -8.2, -18.04, -1.64], ["Ta", -6.58, -16.4, -3.26], ["Ta", -4.95, -14.76, -4.92], ["Ta", -3.3, -13.15, -6.57], ["Ta", -1.64, -11.49, -8.19], ["Ta", -4.92, -18.05, -1.64], ["Ta", -3.3, -16.41, -3.3], ["Ta", -1.67, -14.77, -4.93], ["Ta", -0.02, -16.42, -3.29], ["Ta", -16.41, -9.87, -6.56], ["Ta", -14.82, -8.24, -8.14], ["Ta", -14.78, -11.51, -4.92], ["Ta", -13.15, -9.88, -6.5], ["Ta", -11.46, -8.19, -8.07], ["Ta", -14.78, -14.78, -1.65], ["Ta", -13.15, -13.15, -3.27], ["Ta", -11.57, -11.53, -4.91], ["Ta", -9.93, -9.87, -6.63], ["Ta", -8.21, -8.22, -8.18], ["Ta", -6.56, -6.58, -9.84], ["Ta", -13.21, -16.43, -0.03], ["Ta", -11.5, -14.77, -1.66], ["Ta", -9.86, -13.17, -3.26], ["Ta", -6.49, -9.84, -6.63], ["Ta", -4.9, -8.21, -8.21], ["Ta", -3.29, -6.57, -9.83], ["Ta", -11.57, -18.14, 1.65], ["Ta", -8.21, -14.74, -1.67], ["Ta", -6.59, -13.15, -3.29], ["Ta", -4.86, -11.51, -4.93], ["Ta", -3.28, -9.84, -6.56], ["Ta", -16.41, -9.86, -3.26], ["Ta", -8.14, -18.13, 1.66], ["Ta", -6.51, -16.4, -0.02], ["Ta", -4.93, -14.76, -1.65], ["Ta", -3.28, -13.15, -3.28], ["Ta", -1.64, -11.5, -4.92], ["Ta", -3.28, -16.42, -0.03], ["Ta", -1.65, -14.79, -1.67], ["Ta", -0.02, -13.13, -3.28], ["Ta", -0.01, -16.4, 0.0], ["Ta", -14.81, -8.22, -4.9], ["Ta", -13.15, -6.66, -6.56], ["Ta", -14.78, -11.51, -1.63], ["Ta", -13.15, -9.87, -3.26], ["Ta", -11.49, -8.24, -4.91], ["Ta", -9.84, -6.56, -6.55], ["Ta", -13.15, -13.15, -0.01], ["Ta", -11.51, -11.5, -1.64], ["Ta", -9.94, -9.85, -3.21], ["Ta", -8.19, -8.13, -4.92], ["Ta", -6.55, -6.58, -6.56], ["Ta", -4.94, -4.93, -8.2], ["Ta", -13.14, -16.41, 3.26], ["Ta", -11.58, -14.7, 1.65], ["Ta", -9.87, -13.08, -0.01], ["Ta", -8.2, -11.5, -1.55], ["Ta", -6.5, -9.84, -3.2], ["Ta", -4.91, -8.21, -4.92], ["Ta", -3.28, -6.56, -6.56], ["Ta", -9.86, -16.41, 3.36], ["Ta", -8.12, -14.67, 1.65], ["Ta", -6.59, -13.14, -0.01], ["Ta", -4.94, -11.49, -1.71], ["Ta", -3.27, -9.84, -3.27], ["Ta", -1.66, -8.22, -4.92], ["Ta", -6.6, -16.42, 3.26], ["Ta", -4.95, -14.84, 1.62], ["Ta", -3.27, -13.2, -0.08], ["Ta", -1.65, -11.51, -1.65], ["Ta", -0.01, -9.86, -3.28], ["Ta", -1.66, -14.78, 1.64], ["Ta", 0.0, -13.14, 0.0], ["Ta", 1.62, -14.75, 1.62], ["Ta", -16.43, -6.59, -3.27], ["Ta", -14.77, -8.22, -1.64], ["Ta", -13.13, -6.58, -3.3], ["Ta", -13.14, -9.85, 0.02], ["Ta", -11.51, -8.22, -1.62], ["Ta", -9.83, -6.6, -3.27], ["Ta", -8.21, -4.95, -4.93], ["Ta", -13.15, -13.14, 3.29], ["Ta", -11.52, -11.49, 1.65], ["Ta", -9.87, -9.83, 0.01], ["Ta", -8.22, -8.23, -1.63], ["Ta", -6.57, -6.57, -3.29], ["Ta", -4.93, -4.92, -4.93], ["Ta", -11.5, -14.78, 4.91], ["Ta", -9.86, -13.13, 3.28], ["Ta", -8.27, -11.48, 1.66], ["Ta", -6.58, -9.84, 0.02], ["Ta", -4.92, -8.2, -1.61], ["Ta", -3.3, -6.56, -3.29], ["Ta", -1.63, -4.91, -4.93], ["Ta", -9.86, -16.43, 6.57], ["Ta", -8.23, -14.77, 4.92], ["Ta", -6.57, -13.1, 3.29], ["Ta", -3.26, -9.77, -0.09], ["Ta", -1.62, -8.2, -1.66], ["Ta", -4.97, -14.77, 4.85], ["Ta", -3.29, -13.2, 3.35], ["Ta", -1.55, -11.5, 1.64], ["Ta", 0.0, -9.86, 0.01], ["Ta", -1.66, -14.79, 4.93], ["Ta", 0.0, -13.14, 3.28], ["Ta", -13.12, -13.15, 6.58], ["Ta", -14.78, -4.93, -1.65], ["Ta", -14.8, -8.29, 1.57], ["Ta", -13.12, -6.58, -0.06], ["Ta", -11.49, -4.93, -1.65], ["Ta", -13.13, -9.94, 3.29], ["Ta", -11.49, -8.22, 1.65], ["Ta", -9.87, -6.58, 0.01], ["Ta", -8.21, -4.94, -1.64], ["Ta", -6.56, -3.3, -3.29], ["Ta", -11.49, -11.5, 4.93], ["Ta", -9.87, -9.85, 3.3], ["Ta", -8.2, -8.24, 1.64], ["Ta", -6.58, -6.58, -0.01], ["Ta", -4.94, -4.94, -1.67], ["Ta", -3.3, -3.28, -3.3], ["Ta", -11.5, -14.77, 8.2], ["Ta", -9.88, -13.11, 6.55], ["Ta", -8.22, -11.49, 4.91], ["Ta", -6.59, -9.86, 3.29], ["Ta", -4.95, -8.14, 1.64], ["Ta", -3.29, -6.56, 0.0], ["Ta", -1.74, -4.92, -1.64], ["Ta", -8.34, -14.76, 8.15], ["Ta", -6.64, -13.13, 6.55], ["Ta", -4.96, -11.5, 5.0], ["Ta", -3.27, -9.77, 3.35], ["Ta", -1.66, -8.22, 1.65], ["Ta", -0.02, -6.65, 0.1], ["Ta", -3.25, -13.05, 6.48], ["Ta", -1.65, -11.47, 4.9], ["Ta", -0.01, -9.85, 3.29], ["Ta", -0.01, -13.13, 6.55], ["Ta", 1.63, -11.5, 4.93], ["Ta", -14.8, -4.87, 1.55], ["Ta", -11.46, -4.95, 1.6], ["Ta", -9.89, -3.31, -0.1], ["Ta", -13.13, -9.86, 6.56], ["Ta", -11.48, -8.21, 4.92], ["Ta", -9.8, -6.62, 3.28], ["Ta", -8.24, -5.04, 1.65], ["Ta", -6.55, -3.39, -0.06], ["Ta", -11.5, -11.5, 8.21], ["Ta", -9.86, -9.85, 6.57], ["Ta", -8.21, -8.22, 4.94], ["Ta", -6.57, -6.59, 3.3], ["Ta", -4.93, -4.94, 1.62], ["Ta", -3.29, -3.29, -0.01], ["Ta", -1.65, -1.65, -1.64], ["Ta", -9.86, -13.14, 9.85], ["Ta", -8.23, -11.48, 8.2], ["Ta", -6.6, -9.84, 6.55], ["Ta", -4.94, -8.22, 4.93], ["Ta", -3.28, -6.57, 3.28], ["Ta", -1.63, -4.92, 1.63], ["Ta", -0.01, -3.22, 0.08], ["Ta", -1.64, -8.19, 4.94], ["Ta", -0.01, -6.57, 3.27], ["Ta", -13.17, -3.25, 3.28], ["Ta", -13.11, -6.57, 6.61], ["Ta", -11.44, -4.92, 4.92], ["Ta", -8.23, -4.96, 4.94], ["Ta", -6.45, -3.37, 3.37], ["Ta", -4.81, -1.65, 1.64], ["Ta", -3.29, -6.56, -13.1]]}, "notes_on_the_results": {"doubts": ["In the relaxation up to 6 of a cell's atoms on sites moved by over 0.6 Å, so many of its defects may have changed their form, and the name says only how they began."]}, "run_times": ["relaxations with the learned potential PET-MAD, and not DFT, 4 runs (200 atoms): 31 to 104 s each on 4 vCPUs (AMD EPYC, Intel Xeon).", "PBEsol relaxation, in VASP, 8 runs (200 atoms): 259 to 5,455 s each on 32 vCPUs (AMD EPYC, Intel Xeon).", "r²SCAN single point with optical matrix elements, in VASP, 6 runs (200 atoms): 2,435 to 5,054 s each on 32 vCPUs (AMD EPYC, Intel Xeon).", "PBEsol single point with optical matrix elements, in VASP, 6 runs (200 atoms): 925 to 4,442 s each on 32 vCPUs (AMD EPYC, Intel Xeon).", "LDA single point with optical matrix elements, in VASP, 6 runs (200 atoms): 1,363 to 2,472 s each on 32 vCPUs (AMD EPYC, Intel Xeon)."]}